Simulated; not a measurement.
{"formula": "Li2BaSnTe4", "space_group": "I-42m", "property": "electric field gradients and quadrupole couplings", "method": {"name": "r²SCAN+rVV10", "program": "dft", "known_error": "In our tests on 74 crystals, 83 quadrupole couplings of various elements lay typically 10% from the measured ones, and within 25% four times in five, though small ones can be far off."}, "notes": ["The gradients are for atoms at rest. Vzz is the tensor's principal value of largest size. A coupling is the size of eQVzz/h, for the isotope's tabulated quadrupole moment Q (Stone, IAEA, INDC(NDS)-0833, 2021).", "Spin–orbit coupling is left out, which can move the gradients at and beside Sn and Te. In our tests it moved some heavy elements' by next to nothing, and Bi's in Bi₂Se₃ by over half.", "The remaining notes are on the crystal's structure and ground state.", "Without spin–orbit coupling, a narrow gap in r²SCAN+rVV10 of a compound of Sb, Te, Hg or Tl can be too wide as well as too narrow."], "values": {"sites": {"Li": {"Vzz_1e21_V_per_m2": 0.155, "asymmetry": 0.0, "Vzz_axis": "along c", "isotope": "7Li", "quadrupole_coupling_size_MHz": 0.15, "highest_NQR_line_MHz": 0.075}, "Ba": {"Vzz_1e21_V_per_m2": -0.85, "asymmetry": 0.0, "isotope": "137Ba", "quadrupole_coupling_size_MHz": 4.88, "highest_NQR_line_MHz": 2.44}, "Sn": {"Vzz_1e21_V_per_m2": 0.62, "asymmetry": 0.0}, "Te": {"Vzz_1e21_V_per_m2": 49.2, "asymmetry": 0.0}}}, "structure": {"cell": {"a": 7.72, "c": 8.914}, "sites": [["Li", "4d", 0, 0.5, 0.25], ["Ba", "2a", 0, 0, 0], ["Sn", "2b", 0, 0, 0.5], ["Te", "8i", 0.2065, 0.2065, 0.3238]], "relaxed_in": "r²SCAN+rVV10", "starting_structure": "a calculated one, made by putting other elements into a structure from the Materials Project or the Crystallography Open Database and relaxing it with the learned potential PET-OMat"}, "ground_state": {"method": "r²SCAN+rVV10", "program": "dft", "energy_above_hull_meV_per_atom": 2, "magnetic_order": "none"}, "run_times": {"this_property": ["r²SCAN+rVV10 single point with electric field gradients (8 atoms, 192 k-points): 32 s on 4 vCPUs (Intel Xeon)."]}}